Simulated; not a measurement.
{"subject": "Diffusion of one Mo adatom on Cu(111) with a quarter monolayer of N", "series": ["Adatoms on Cu(111) with a quarter monolayer of N, in which the adatom changes", "Mo adatoms on Cu(111), with a quarter monolayer of an adsorbate, in which the adsorbate changes"], "substrate": "The cell has Cu₆₄N₄ and one adatom, in 10.07 × 10.07 Å at 60°, and is 22.9 Å high. It was cut from the fcc crystal (a = 3.561 Å in r²SCAN+rVV10), with close-packed rows along x, and its lowest 32 atoms are held. The added element's arrangement is a chosen model, p(2×2) and begun in the fcc hollows, and wasn't compared with others, such as mixed, clustered or misfitted ones. The clean slab was relaxed in each semilocal method, also from one random shake, which found nothing lower by over 0.02 eV. No other reconstruction was tried, whatever the real face does.", "method": {"r²SCAN+rVV10": "Plane-wave PAW in the DFT code, with a cutoff of 510 eV (the middle of a smooth one), 3 × 3 k-points centred on Γ, Gaussian smearing of 0.15 eV extrapolated to zero, and a dipole correction. Spin is collinear, with a free moment. Each site and saddle is converged to 0.03 eV/Å on DFT's own forces, and each saddle's DFT curvature along its path is negative or nearly zero, unless a doubt says otherwise. Forces had an SCF tolerance of 1e-6 eV an atom, which is looser than the default. Each energy had the default, and the program's search for lower electronic states.", "PBEsol": "Converged in the same way at its own lattice constant (+0.1%), with a cutoff of 510 eV. r²SCAN+rVV10's points didn't give its barriers, so it had a search of its own, from those paths.", "RPBE": "Converged in the same way at its own lattice constant (+3.2%), with a cutoff of 510 eV. Its points began at r²SCAN+rVV10's, and it had no search of its own for other sites or paths.", "search": "The learned potential PET-MAD-S v1.6.0 and then PET-OMAD-S v1.0.0, corrected to this case's 20 r²SCAN+rVV10 points, proposed the structures. From 9 unlike places it found 5 sites and traced 6 paths between sites. Exchange with the surface's atoms isn't covered. Every energy here is DFT's, but which sites a saddle joins, and the stability of each point in other directions, rest on that corrected potential.", "left_out": "The energies have no zero-point or thermal part, and no spin–orbit coupling. The cell is neutral, and the surface has no defects but those named."}, "known_errors": ["No measurement on a strained, capped, alloyed or partly covered metal was compared. Against 87 measured barriers on flat faces, mostly of metals, r²SCAN+rVV10's median error is 26% (0.08 eV), more often too high than too low, which misses our mark of 20%. Between cases that share an adatom or a substrate and differ by over 0.1 eV, it has the right order in 169 of 186 pairs, with a mean error of 47% of the mean difference. The measurements have errors too, and those of different laboratories sometimes differ severalfold. On the 67 that all three have, the median errors are 25% in r²SCAN+rVV10, 26% in PBEsol and 19% in RPBE.", "Against 26 measured adsorption energies of metal atoms, nearly all on metals, r²SCAN+rVV10's median error is 26% (0.53 eV; always guessing the measured median gives 15%), and it binds too strongly in 21. That misses our mark of 10%.", "A harder search from other starts, begun on another potential, was made for 24 random cases of this sort. It changed none of 31 barriers by over 0.03 eV, and 2 more had a value in only one of the searches. Rearranged structures are only met by chance, and it met one over 0.1 eV below the usual search's lowest in 1 of those cases. In one its lowest site was 1.6 eV (20%) higher.", "In 15 random cases on flat metals, two more layers with a finer k-mesh and more vacuum changed barriers by a mean of 0.01 eV (2% of their mean size) and at most 0.03 eV, and adsorption energies by a mean of 0.04 eV (1% or less of their mean size) and at most 0.14 eV. In 1 case the larger cell gave no barrier. In one more the two cells' lowest sites were unlike structures, 2.8 eV apart.", "In 11 random cases on flat metals, a wider cell changed barriers by a mean of 0.01 eV (3% of their mean size) and at most 0.07 eV, and adsorption energies by a mean of 0.04 eV (1% of their mean size) and at most 0.11 eV. In one more the two cells' lowest sites were unlike structures, 1.1 eV apart."], "meanings": "An adsorption energy is from the clean slab and the free atom, and is negative where the atom binds. A barrier for hopping is the highest saddle on the lowest route that was found from the adatom's lowest site to a copy of it, less that site's energy. A structure counts as rearranged, and not as a site, if an atom of the slab has left its place, or if the adatom lies over 2 Å below where it would touch the slab from above (by covalent radii). The capping N isn't counted in that height, so a site may lie between the caps or under them. At a site the N may have moved to the next hollow, but not off the slab.", "doubts": ["Some of these results are doubtful; see the notes after them."], "energies_eV": {"barrier for hopping, in the easiest direction": {"r²SCAN+rVV10": 2.083, "PBEsol": 2.183, "RPBE": 2.039}, "adsorption energy": {"r²SCAN+rVV10": -8.201, "PBEsol": -9.071, "RPBE": -7.833}, "adsorption energy in the rearranged structure": {"r²SCAN+rVV10": -8.591}}, "agreement_between_methods": ["The barrier for hopping spans 0.144 eV among these 3 methods, or 7% of their mean size.", "The adsorption energy spans 1.238 eV among these 3 methods, or 15% of their mean size.", "They agree on the sign of each energy that more than one of them gives."], "routes_in_r²SCAN+rVV10": {"barrier for hopping, in the easiest direction": "Routes of this height span the whole plane. On the corrected potential one of them has 3 moves, of 1.7, 2.0 and 1.8 Å, and advances by (2.5, 4.4) Å."}, "sites_and_saddles_in_r²SCAN+rVV10": {"lowest site": {"nearest_neighbours_A": "3 N at 1.82, 1 Cu at 2.50", "height_over_the_clean_slab's_outermost_atom_A": 1.17, "most_displaced_atom_of_the_slab": "N, by 1.33 Å, with its neighbours 1 Mo at 1.82, 2 Cu at 1.94 Å", "adatom's_Bader_charge_e": 1.84, "adatom's_Hirshfeld_moment_muB": 0.0, "change_in_the_work_function_eV": -1.88, "atoms_around_the_adatom_A": "Mo 0.00 0.00 0.00; N 0.00 1.65 -0.76; N 1.43 -0.83 -0.77; N -1.43 -0.82 -0.77; Cu -0.01 -0.01 -2.50; Cu 1.24 2.23 -2.13; Cu -1.25 2.23 -2.13; Cu 2.56 -0.04 -2.13; Cu 1.31 -2.20 -2.13; Cu -2.56 -0.04 -2.13; Cu -1.32 -2.20 -2.13"}, "saddle of the hop": {"energy_over_the_lowest_site_eV": 2.083, "nearest_neighbours_A": "2 N at 1.78, 1 Cu at 2.61", "height_over_the_clean_slab's_outermost_atom_A": 1.36, "most_displaced_atom_of_the_slab": "N, by 1.36 Å, with its neighbours 1 Mo at 1.78, 1 Cu at 1.91 Å", "adatom's_Bader_charge_e": 1.39, "adatom's_Hirshfeld_moment_muB": 1.56, "cell's_moment_muB": 1.5, "change_in_the_work_function_eV": -1.73, "adatom's_rough_share_of_the_motion_along_the_path": 0.84, "atoms_around_the_adatom_A": "Mo 0.00 0.00 0.00; N 1.02 -1.07 -0.99; N -0.43 1.41 -1.00; Cu -0.35 -0.19 -2.58; Cu 2.20 -0.23 -2.33; Cu 0.89 2.04 -2.33; N -2.81 -1.61 -1.28; Cu 0.96 -2.39 -2.37; Cu -1.60 2.04 -2.37; Cu -1.55 -2.40 -2.35; Cu -2.86 -0.13 -2.35"}, "other site 1": {"energy_over_the_lowest_site_eV": 1.287, "nearest_neighbours_A": "2 N at 1.79, 2 Cu at 2.57, 1 Cu at 2.65", "height_over_the_clean_slab's_outermost_atom_A": 0.99, "most_displaced_atom_of_the_slab": "N, by 1.26 Å, with its neighbours 1 Mo at 1.79, 1 Cu at 1.93 Å", "adatom's_Bader_charge_e": 1.34, "adatom's_Hirshfeld_moment_muB": 0.66, "cell's_moment_muB": 0.67, "change_in_the_work_function_eV": -1.32, "atoms_around_the_adatom_A": "Mo 0.00 0.00 0.00; N -1.45 0.84 -0.63; N 1.44 0.85 -0.63; Cu 1.35 -0.49 -2.13; Cu -1.35 -0.49 -2.13; Cu 0.00 1.80 -1.95; Cu 0.00 -2.39 -1.39; Cu -2.53 1.74 -1.95; Cu 2.53 1.75 -1.95; Cu 2.51 -2.62 -2.08; Cu -2.51 -2.62 -2.08"}, "rearranged structure": {"energy_over_the_lowest_site_eV": -0.391, "nearest_neighbours_A": "3 N at 1.83, 3 Cu at 2.60", "height_over_the_clean_slab's_outermost_atom_A": 1.09, "most_displaced_atom_of_the_slab": "N, by 2.56 Å, with its neighbours 1 Mo at 1.83, 1 Cu at 1.87 Å", "adatom's_Bader_charge_e": 1.72, "adatom's_Hirshfeld_moment_muB": 0.57, "cell's_moment_muB": 0.56, "change_in_the_work_function_eV": -1.36, "atoms_around_the_adatom_A": "Mo 0.00 0.00 0.00; N 1.45 -0.84 -0.72; N -1.46 -0.84 -0.72; N 0.00 1.68 -0.72; Cu 0.00 -1.61 -2.05; Cu 1.39 0.80 -2.05; Cu -1.39 0.80 -2.05; Cu 2.55 -1.47 -2.10; Cu -2.55 -1.47 -2.10; Cu 0.00 2.95 -2.10; Cu 0.00 0.00 -4.13"}}, "in_the_other_searches": {"PBEsol": {"lowest site": {"nearest_neighbours_A": "3 N at 1.82, 1 Cu at 2.48", "size_of_the_adatom's_moment_muB": 0.0}, "saddle of the easiest hop": {"nearest_neighbours_A": "2 N at 1.77, 1 Cu at 2.60", "size_of_the_adatom's_moment_muB": 1.13}}}, "clean_surface": {"work_function_eV": {"r²SCAN+rVV10": 5.97, "PBEsol": 5.91, "RPBE": 5.65}, "top_layer's_d_band_centre_from_the_Fermi_level_eV": {"r²SCAN+rVV10": {"Cu": -2.98}}}, "free_atom": {"moment_muB": {"r²SCAN+rVV10": 6.0, "PBEsol": 6.0, "RPBE": 6.0}}, "notes_on_the_results": {"doubts": ["The search met a structure in which the atom has gone beneath the surface, or displaced or reacted with its atoms, and which is 0.39 eV lower in r²SCAN+rVV10 and 0.41 eV lower in PBEsol. So any barriers are those of a metastable adatom, and the barrier to that structure, which wasn't calculated, may be lower.", "In r²SCAN+rVV10 and PBEsol a path between sites that is lower than the hop leads down into a rearranged structure, on the corrected potential. It wasn't counted as a hop, so the atom may well sink or react before it hops, and no rates are given."]}, "run_times": ["r²SCAN+rVV10 relaxation of a bulk metal in the DFT code (1 atoms): 8 s on 8 vCPUs (AMD EPYC).", "r²SCAN+rVV10 relaxation of a clean slab (68 atoms): 504 s on 16 vCPUs (AMD EPYC).", "search for sites and paths on the learned potential PET-MAD-S v1.6.0 (69 atoms): 163 s on 8 vCPUs (Intel Xeon).", "r²SCAN+rVV10 single points that steer the search in the DFT code, 6 runs (69 atoms): 175 to 441 s each on 16 vCPUs (AMD EPYC, AMD EPYC 9755, Intel Xeon).", "search for sites and paths on the learned potential PET-OMAD-S v1.0.0, corrected to the DFT points so far, 6 runs (69 atoms): 215 to 1,691 s each on 8 vCPUs (AMD EPYC, Intel Xeon).", "r²SCAN+rVV10 points that settle a minimum, and its search for lower states, in the DFT code, 3 runs (69 atoms): 702 to 945 s each on 16 vCPUs (AMD EPYC, AMD EPYC 9755, Intel Xeon).", "r²SCAN+rVV10 points that settle a saddle, and its search for lower states, in the DFT code (69 atoms): 846 s on 16 vCPUs (Intel Xeon).", "r²SCAN+rVV10 single point of a clean slab, with the search for lower states, in the DFT code (68 atoms): 404 s on 16 vCPUs (AMD EPYC).", "r²SCAN+rVV10 states of a free atom in the DFT code (1 atoms): 32 s on 8 vCPUs (AMD EPYC).", "r²SCAN+rVV10 single points for the adatom's vibrations in the DFT code, 2 runs (69 atoms): 513 to 723 s each on 16 vCPUs (AMD EPYC, Intel Xeon).", "PBEsol relaxation of a bulk metal in the DFT code (1 atoms): 7 s on 8 vCPUs (AMD EPYC).", "PBEsol relaxation of a clean slab, 2 runs (68 atoms): 18 to 267 s each on 16 vCPUs (AMD EPYC).", "PBEsol single point of a clean slab, with the search for lower states, in the DFT code (68 atoms): 229 s on 16 vCPUs (AMD EPYC).", "PBEsol states of a free atom in the DFT code (1 atoms): 13 s on 8 vCPUs (AMD EPYC).", "PBEsol points that settle a minimum, and its search for lower states, in the DFT code, 3 runs (69 atoms): 331 to 478 s each on 16 vCPUs (AMD EPYC, Intel Xeon).", "PBEsol points that settle a saddle, and its search for lower states, in the DFT code, 2 runs (69 atoms): 298 to 574 s each on 16 vCPUs (AMD EPYC, Intel Xeon).", "PBEsol single points that steer the search in the DFT code, 3 runs (69 atoms): 202 to 447 s each on 16 vCPUs (AMD EPYC, Intel Xeon 6975P-C).", "search for sites and paths on the learned potential PET-OMAD-S v1.0.0, corrected to the DFT points so far (69 atoms): 396 s on 16 vCPUs (AMD EPYC).", "RPBE relaxation of a bulk metal in the DFT code (1 atoms): 6 s on 8 vCPUs (AMD EPYC).", "RPBE relaxation of a clean slab, 2 runs (68 atoms): 33 to 232 s each on 16 vCPUs (AMD EPYC).", "RPBE single point of a clean slab, with the search for lower states, in the DFT code (68 atoms): 270 s on 16 vCPUs (AMD EPYC).", "RPBE states of a free atom in the DFT code (1 atoms): 12 s on 8 vCPUs (AMD EPYC).", "RPBE points that settle a minimum, and its search for lower states, in the DFT code (69 atoms): 461 s on 16 vCPUs (AMD EPYC).", "RPBE points that settle a saddle, and its search for lower states, in the DFT code (69 atoms): 873 s on 16 vCPUs (AMD EPYC)."]}